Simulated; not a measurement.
{"formula": "ScZrZn3", "space_group": "Cmcm", "property": "Bader charges", "method": {"name": "r²SCAN, with Bader's analysis of the density", "program": "our DFT code", "known_error": "In our tests on over 100 crystals, our DFT code's and VASP's mean charges of an element differed by 0.01 e in the median, and by about 0.3 e at most, in perchlorates, where our DFT code's match a calculation with all the electrons."}, "notes": ["Sites are numbered by element in the order of the structure's list, and are given only where an element's atoms differ by 0.05 e or more.", "A Bader charge is not an oxidation state: in a salt it's usually smaller, and in an alloy it also counts how the atoms share the space.", "Our own script averages the atoms' charges, and gives any maximum of the density on a bond between two like atoms of a non-metal or metalloid to those atoms.", "Electrons between the atoms, as in an electride, count as an atom's unless the density has a maximum there."], "caution": "The crystal's structure or ground state is in some doubt; see the notes after the results.", "structure": {"cell": {"a": 3.263, "b": 25.576, "c": 4.268}, "sites": [["Sc", "4c", 0, 0.2109, 0.25], ["Zr", "4c", 0, 0.9273, 0.25], ["Zn", "4c", 0, 0.3269, 0.25], ["Zn", "4c", 0, 0.5236, 0.25], ["Zn", "4c", 0, 0.6196, 0.25]], "relaxed_in": "r²SCAN", "starting_structure": "a calculated one from the Alexandria database"}, "values": {"mean_charges_e": {"Sc": 1.39, "Zr": 1.37, "Zn": -0.92}, "charges_of_unlike_sites_e": {"Zn1": -1.29, "Zn2": -0.68, "Zn3": -0.8}, "mean_basin_volumes_Å3": {"Sc": 13.0, "Zr": 16.1, "Zn": 20.0}}, "ground_state": {"method": "r²SCAN", "program": "our DFT code", "energy_above_hull_meV_per_atom": 50, "magnetic_order": "antiferromagnetic", "kind_of_order_is_decided_in_this_method": false}, "notes_on_the_results": {"notes": ["The remaining notes are on the crystal's structure and ground state.", "The magnetic order is undecided, since the lowest states are too close to rank with confidence. DFT often gives a metal weak moments that the real one lacks, so this one's may not be real."]}, "run_times": {"this_property": ["Our DFT code, r²SCAN single point with Bader charges (20 atoms, 360 k-points, spin-polarised): 3.8 min on 16 vCPUs (Intel Xeon)."]}}